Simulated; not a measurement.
{"formula": "Sr2MnPd3Sb4", "space_group": "P-4m2", "property": "Mössbauer parameters", "of": {"nucleus": "121Sb"}, "method": {"name": "r²SCAN", "program": "dft", "known_error": "In our tests its isomer shifts missed 16 measured ones by 0.5 mm/s on average, and its quadrupole couplings missed 83 measured ones of various elements, three of them Sb's, by 10% in the median."}, "notes": ["The parameters are for atoms at rest. Velocities are for the γ ray of 37.13 keV. The coupling is eQVzz, for the ground level's tabulated quadrupole moment Q of −543 mb (Stone, IAEA, INDC(NDS)-0833, 2021). A site's number counts its element's sites in the structure's order.", "The hyperfine field rests on the calculated magnetic order, leaves out its orbital and dipolar parts, and isn't given as a value. At Sb in Pd₂MnSb it was 15% too large (Phys. Rev. C 13, OSTI 7362589).", "The isomer shift is against InSb, from the density at the nucleus by a straight line that is fitted to the measured shifts of 16 sites. In our tests that line put InSb itself at +0.47 mm/s, and not at zero. How well it ranks similar crystals hasn't been tested.", "Spin–orbit coupling is left out, which can move the gradients at and beside Sb. In our tests it moved some heavy elements' by next to nothing, and Bi's in Bi₂Se₃ by over half.", "The gradients are those of the magnetic state, whose order, uneven filling of the orbitals or slight distortion can give a site a gradient or an asymmetry that the structure's symmetry forbids.", "The remaining notes are on the crystal's structure and ground state.", "r²SCAN can give a metal moments that are too large, or that the real one lacks, and can choose the wrong order."], "caution": "The crystal's structure or ground state is in some doubt; see the notes after the results.", "values": {"sites": {"Sb1": {"isomer_shift_mm_per_s": -0.73, "quadrupole_coupling_mm_per_s": 9.62, "Vzz_1e21_V_per_m2": -21.9, "asymmetry": 0, "Vzz_axis": "along c", "contact_hyperfine_field_T": null}, "Sb2": {"isomer_shift_mm_per_s": -0.73, "quadrupole_coupling_mm_per_s": 9.92, "Vzz_1e21_V_per_m2": -22.6, "asymmetry": 0, "Vzz_axis": "along c", "contact_hyperfine_field_T": null}, "Sb3": {"isomer_shift_mm_per_s": 1.66, "quadrupole_coupling_mm_per_s": 2.77, "Vzz_1e21_V_per_m2": -6.31, "asymmetry": 0.34, "Vzz_axis": "at right angles to c", "contact_hyperfine_field_T": null}}, "mean_isomer_shift_mm_per_s": 0.46}, "structure": {"cell": {"a": 4.619, "c": 11.14}, "sites": [["Sr", "2g", 0, 0.5, 0.2496], ["Mn", "1a", 0, 0, 0], ["Pd", "1b", 0.5, 0.5, 0], ["Pd", "2g", 0, 0.5, 0.6265], ["Sb", "1c", 0.5, 0.5, 0.5], ["Sb", "1d", 0, 0, 0.5], ["Sb", "2g", 0, 0.5, 0.8669]], "relaxed_in": "r²SCAN", "starting_structure": "a calculated one from the Alexandria database"}, "ground_state": {"method": "r²SCAN", "program": "dft", "energy_above_hull_meV_per_atom": 4, "magnetic_order": "antiferromagnetic", "kind_of_order_is_decided_in_this_method": false}, "notes_on_the_results": {"notes": ["At Sb1 the calculation gives a contact hyperfine field of zero.", "At Sb2 the calculation gives a contact hyperfine field of zero.", "At Sb3 the calculation gives a contact hyperfine field of size 4.3 T.", "By Löwdin's projections, Sb1's valence shell holds 1.62 s and 3.38 p electrons, of which the p orbital along the axis of Vzz holds 1.30 electrons, and the two across it 1.04 each on average; Sb2's valence shell holds 1.62 s and 3.38 p electrons, of which the p orbital along the axis of Vzz holds 1.30 electrons, and the two across it 1.04 each on average; Sb3's valence shell holds 1.54 s and 3.89 p electrons, of which the p orbital along the axis of Vzz holds 1.35 electrons, and the two across it 1.27 each on average. These counts move charge from anions to cations, so they compare only between sites with like neighbours, and to about 0.03 electron. In our tests such counts followed large changes of a gradient, but not always those of about 10%. In a few test crystals an s electron was worth about −19 mm/s of shift, and a p electron +1.", "The remaining notes are on the crystal's structure and ground state.", "The magnetic order is undecided, since the lowest states are too close to rank with confidence."]}, "run_times": {"this_property": ["r²SCAN single point with electric field gradients, 2 runs (20 atoms, spin-polarised): 69 s (256 k-points) and 2.2 min (392 k-points) on 16 vCPUs (AMD EPYC).", "r²SCAN single point (20 atoms, 256 k-points, spin-polarised): 96 s on 16 vCPUs (AMD EPYC).", "Together these used 79 vCPU-minutes."]}}